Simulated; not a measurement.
{"formula": "Ti3Co4Cu", "space_group": "R-3m", "property": "relaxed structure and formation energy", "method": {"name": "r²SCAN", "program": "dft", "known_error": "On magnetic metals in our tests, it missed measured formation enthalpies by 0.08 eV per atom and volumes by 2% on average. Its competing phases and elements may have used any of our builds. Put on one zero, their energies agreed within 0.13 meV per atom in nine of ten, but about one magnetic run in fifty ended in another state."}, "notes": ["A learned potential took the relaxation's first steps, and DFT finished it. No distortion of lower symmetry was looked for, except any that an order of spins or orbitals brings, so the crystal may be unstable against one.", "The hull is built from a list of measured and predicted phases of these elements, in the same method. Most of those were relaxed by a learned potential and then loosely by DFT, which in a few left the potential's cell as it was.", "In our tests the cohesive energies of 22 transition metals missed by 0.4 eV per atom on average, and a compound carries its elements' errors in proportion.", "The states at the Fermi level are averaged over about 0.1 eV.", "A label such as Ti1 counts that element's sites, in the structure's order.", "The formation energy is relative to ω-Ti (lower in r²SCAN than its usual form), ferromagnetic fcc Co (lower in r²SCAN than its usual form) and fcc Cu.", "Our list of phases has no other structure of this formula, so none was compared.", "r²SCAN puts the magnetic metals Cr, Fe and Co too low in energy beside many of their compounds, so one that has been made can seem unstable, most of all where that element is among its competing phases. In our tests, the formation energies of CoSb, Co₂P, Zr₂Co, HfCo₂, FeGe, FeSi and Cr₃Si lay about 0.1 to 0.2 eV per atom above measured ones, but those of Pt's alloys with Cr or Fe (CrPt₃, FePt, FePt₃ and Fe₃Pt) lay about as far below.", "r²SCAN can give a metal moments that are too large, or that the real one lacks, and can choose the wrong order."], "caution": "Some of these results are doubtful; see the notes after them.", "structure": {"cell": {"a": 4.133, "c": 20.284}, "sites": [["Ti", "3a", 0, 0, 0], ["Ti", "6c", 0, 0, 0.243], ["Co", "6c", 0, 0, 0.121], ["Co", "6c", 0, 0, 0.3729], ["Cu", "3b", 0, 0, 0.5]], "relaxed_in": "r²SCAN", "before_relaxation": {"source": "a calculated one from the Alexandria database", "space_group": "R-3m", "cell": {"a": 4.135, "c": 20.244}, "sites": [["Ti", "3a", 0, 0, 0], ["Ti", "6c", 0, 0, 0.2422], ["Co", "6c", 0, 0, 0.1192], ["Co", "6c", 0, 0, 0.3717], ["Cu", "3b", 0, 0, 0.5]]}}, "values": {"formation_energy_eV_per_atom": -0.277, "energy_above_hull_meV_per_atom": 29, "cohesive_energy_eV_per_atom": 4.88, "band_gap_eV": 0.0, "states_at_fermi_level_per_eV_per_atom": 0.43, "unenhanced_sommerfeld_coefficient_mJ_per_K2_per_mol_of_atoms": 1.01, "density_g_per_cm3": 7.35, "volume_Å3_per_atom": 12.5, "magnetic_order": "antiferromagnetic", "kind_of_order_is_decided_in_this_method": true, "net_moment_μB_per_formula_unit": 0.0, "dimensions_of_bonding": 3, "is_polar": false, "nearest_neighbours_Å": {"Ti–Co": 2.45, "Co–Cu": 2.56}, "neighbours": {"Ti1": "8 Co (2 at 2.45 and 6 at 2.52 Å) and 6 Ti at 3.01 Å", "Ti2": "8 Co (4 at 2.47, 3 at 2.60 and 1 at 2.63 Å), 3 Cu at 2.84 Å and 3 Ti at 3.01 Å", "Co1": "5 Ti (1 at 2.45 and 4 at 2.47 Å), 3 Cu at 2.56 Å and 3 Co at 2.90 Å", "Co2": "7 Ti (3 at 2.52, 3 at 2.60 and 1 at 2.63 Å), 1 Cu at 2.58 Å and 6 Co (3 at 2.88 and 3 at 2.90 Å)", "Cu": "8 Co (6 at 2.56 and 2 at 2.58 Å) and 6 Ti at 2.84 Å"}, "lowest_mixture_of_other_formulas": [{"formula": "TiCo", "space_group": "Pm-3m", "share_of_atoms": 0.75, "formation_energy_eV_per_atom": -0.408, "structure_is_from": "the Materials Project"}, {"formula": "Co", "share_of_atoms": 0.125}, {"formula": "Cu", "share_of_atoms": 0.125}], "energy_above_that_mixture_meV_per_atom": 29}, "notes_on_the_results": {"notes": ["The relaxed crystal is itself among the listed phases, one from Alexandria.", "In its magnetic order, a distortion strains the crystal by up to 2.6% and shifts atoms by up to 0.02 Å, which is averaged out in the structure that is given."]}, "run_times": {"relaxation_and_ground_state": ["The learned potential PET-OMat, first guess at the structure, which DFT may not use (8 atoms): 9 s on 4 vCPUs (AMD EPYC).", "r²SCAN single point, 3 runs (8 atoms, spin-polarised): from 24 s (108 k-points) to 36 s (500 k-points, light settings) on 4 vCPUs (AMD EPYC), summing to 96 s.", "r²SCAN relaxation (8 atoms, 500 k-points, spin-polarised, 5 steps): 25 s on 4 vCPUs (Intel Xeon 6975P-C).", "r²SCAN single point, 10 runs (8 atoms, light settings): from 8 s (500 k-points) to 43 s (500 k-points, spin-polarised) on 4 vCPUs (AMD EPYC), summing to 3.9 min.", "r²SCAN single point, 27 runs (16 atoms, spin-polarised): from 11 s to 67 s (both of those: 256 k-points, light settings) on 16 vCPUs (AMD EPYC), summing to 12 min.", "r²SCAN single point (8 atoms, 864 k-points, spin-polarised): 24 s on 4 vCPUs (Intel Xeon 6975P-C).", "r²SCAN relaxation, 2 runs (16 atoms, 210 k-points, spin-polarised, 6 steps): 42 to 50 s each on 16 vCPUs (AMD EPYC).", "r²SCAN single point with band energies (16 atoms, 420 k-points, bands at 298 k-points, spin-polarised): 68 s on 16 vCPUs (AMD EPYC).", "Together these used 4.2 vCPU-hours."]}}